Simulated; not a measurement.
{"material": "amorphous Ta₅₂Mo₃₈Ni₁₀", "nominal_atomic_percent": {"Mo": 38.0, "Ni": 10.0, "Ta": 52.0}, "how_its_cells_were_made": "The learned potential PET-MAD-S 1.6 cooled 6 melts of about 100 atoms (starting temperature 2500 to 2700 K) at 20 to 59 K/ps, with its pressure corrected to DFT's, to 45% of their starting temperature, and then to 300 K in a few ps. VASP, in r²SCAN at one k-point, without spin, then relaxed each glass's atoms and volume at 0 K. So fast a quench leaves more disorder than a real glass has, and the composition may really crystallise or unmix.", "cell": "Number 2 of 6. One cell's values scatter about the glass's.", "atoms_in_the_cell": {"Mo": 38, "Ni": 10, "Ta": 52}, "structure": {"method": "A learned potential's quench, relaxed in r²SCAN by VASP.", "cubic_cell_side_angstrom": 11.891, "positions_angstrom": {"Mo": [[4.98, 11.2, 0.21], [10.25, 4.51, 11.75], [9.04, 7.51, 3.29], [3.98, 7.33, 2.35], [1.01, 9.97, 3.62], [6.07, 4.16, 11.39], [4.67, 1.65, 8.03], [9.98, 0.92, 6.43], [2.62, 8.11, 7.53], [6.47, 0.02, 9.75], [8.19, 6.23, 1.19], [8.32, 10.13, 2.82], [4.49, 5.29, 4.44], [6.52, 9.45, 10.4], [1.11, 3.37, 0.75], [0.91, 2.35, 3.24], [0.49, 6.44, 6.66], [8.75, 8.79, 0.73], [0.16, 1.25, 8.4], [9.39, 9.75, 9.97], [5.47, 9.37, 4.36], [7.5, 11.29, 0.28], [8.27, 10.31, 7.61], [4.11, 8.6, 11.88], [10.14, 5.74, 5.52], [2.04, 8.44, 10.42], [8.07, 0.94, 2.36], [11.43, 9.09, 11.73], [1.1, 4.68, 4.57], [6.08, 1.89, 0.76], [0.59, 8.88, 6.18], [2.78, 0.66, 4.06], [1.85, 5.88, 9.07], [9.95, 2.92, 9.11], [0.72, 3.8, 10.02], [11.33, 1.82, 11.11], [5.78, 11.73, 2.77], [11.89, 8.2, 9.01]], "Ni": [[1.54, 10.37, 8.09], [3.85, 3.46, 0.38], [4.66, 1.61, 10.7], [10.77, 7.11, 1.31], [6.41, 7.07, 3.54], [1.2, 5.95, 2.04], [7.69, 5.98, 6.91], [2.21, 2.83, 7.91], [0.82, 2.08, 5.78], [10.83, 9.47, 2.32]], "Ta": [[5.63, 5.24, 1.86], [10.31, 3.07, 4.59], [10.53, 2.28, 1.78], [7.33, 1.05, 7.29], [9.83, 7.89, 7.35], [11.67, 7.37, 3.89], [0.22, 11.12, 10.21], [5.34, 2.74, 3.42], [3.22, 10.0, 5.65], [6.28, 6.9, 11.23], [8.16, 4.99, 9.98], [10.05, 11.52, 0.53], [11.86, 3.82, 7.14], [0.72, 0.26, 1.48], [8.04, 3.66, 1.94], [7.69, 5.01, 4.36], [5.71, 5.29, 8.53], [0.48, 11.61, 5.55], [10.69, 5.0, 2.66], [6.23, 8.86, 1.64], [2.64, 0.47, 7.12], [5.15, 7.28, 6.24], [7.64, 8.26, 5.56], [10.91, 10.56, 7.75], [0.36, 6.3, 11.34], [9.36, 0.4, 9.51], [10.65, 5.56, 8.8], [8.71, 3.77, 6.97], [7.25, 7.74, 8.53], [3.58, 10.21, 2.64], [3.27, 5.93, 11.73], [10.36, 0.09, 3.56], [7.7, 2.07, 4.69], [3.36, 1.32, 1.49], [5.65, 10.12, 7.36], [5.87, 3.52, 6.3], [3.65, 3.8, 9.69], [10.07, 9.7, 5.11], [6.77, 2.72, 9.31], [2.23, 1.37, 10.58], [3.17, 2.88, 5.43], [4.48, 7.71, 9.19], [3.8, 10.74, 9.49], [7.65, 11.18, 5.11], [2.94, 4.35, 2.6], [3.18, 5.27, 6.9], [2.52, 7.35, 4.56], [5.09, 0.57, 5.45], [8.55, 2.19, 11.55], [1.5, 8.28, 1.54], [2.38, 10.69, 0.05], [9.52, 7.24, 10.63]]}}, "density": {"method": "The volume that VASP's r²SCAN gave after the learned potential's quench.", "known_error": "Against 31 measured amorphous metals it was 3% high on average, and its root-mean-square error in a change was 9%.", "g_per_cm3": 13.5}, "resistivity": {"method": "Calculated by the Kubo–Greenwood formula, in r²SCAN without spin, by our plane-wave PAW DFT code, at 500 eV on a shifted 3×3×3 mesh. The formula's delta function is broadened to a half-width of 0.1 eV at 1/e of its height. The conductivity is averaged over the axes. The structure is VASP's relaxed one, with no thermal motion, so the temperature enters only by the Fermi function. Spin–orbit coupling, localisation beyond the cell, and a real sample's impurities, voids and surfaces are left out.", "known_error": "It narrowly missed our bar on 93 measured amorphous metals with under 40% of Mn, Fe and Co. It was about 10% low on average, and the root-mean-square error of the logarithm was 26% (32% among films), against 53% for one constant. By a split made afterwards, the 71 that are based on transition metals give 21% against 28%, with 83% of clearly different pairs in the right order, where our bar is 85%. All ten that measure over 300 µΩ cm came out at 0.4 to 0.7 of that. Only one of the 93 held nitrogen, and none was a boride or phosphide of an early transition metal.", "at_300_k_microohm_cm": 130.0, "at_other_broadenings_microohm_cm": {"0.05 eV": 130.0, "0.2 eV": 129.0, "0.4 eV": 127.0}, "notes_on_the_results": {"cautions": ["Among the checked alloys that were calculated at 100 to 200 µΩ cm, one constant did as well as this method (22%), so a small difference from another such alloy may not be real."]}}, "density_of_states": {"method": "Our sums over the same levels, in r²SCAN without spin, by our plane-wave PAW DFT code, each broadened by exp(−x²/s²) with s = 0.15 eV, and counting both spins.", "known_error": "It wasn't checked against measurements. A measured Sommerfeld coefficient is larger than the bare one, by the electrons' coupling to vibrations and spins.", "at_the_fermi_level_per_ev_and_atom": 0.83}, "run_times": ["r²SCAN ground state and Kubo–Greenwood sums in our DFT code (100 atoms): 366 s on 16 vCPUs (AMD EPYC)."]}